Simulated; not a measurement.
{"formula": "RbNiF3", "space_group": "Pm-3m", "property": "relaxed structure and formation energy", "method": {"name": "r²SCAN+U (U = 2.4 eV on Ni)", "program": "dft", "known_error": "On oxides and halides with a U in our tests, it missed measured formation enthalpies by 0.03 eV per atom and volumes by 1% on average. Its competing phases and elements may have used any of our builds. Put on one zero, their energies agreed within 0.13 meV per atom in nine of ten, but about one magnetic run in fifty ended in another state."}, "notes": ["A learned potential took the relaxation's first steps, and DFT finished it. No distortion of lower symmetry was looked for, except any that an order of spins or orbitals brings, so the crystal may be unstable against one.", "The hull is built from a list of measured and predicted phases of these elements, in the same method. Most of those were relaxed by a learned potential and then loosely by DFT, which in a few left the potential's cell as it was.", "The energies of the metals with a U, and of O₂, F₂ and Cl₂, each have a shift that is fitted to measured formation enthalpies.", "In our tests on fluorides of Cr and Co, the method favoured the metal's higher valence by about 0.2 eV per metal atom, which bears on the energy above the hull.", "The formation energy is relative to bcc Rb, Ni's fitted energy and F₂'s fitted energy.", "Its gap is called direct or indirect in the zone of the magnetic cell, which is twice as large as the crystal's primitive cell and folds its bands.", "In our tests on five chlorides and bromides, the gap in r²SCAN with a U was up to 1.5 eV too narrow. We have tested no fluoride, whose gap may be several eV too narrow.", "r²SCAN+U can choose the wrong magnetic order, or give one to a crystal that really has none."], "structure": {"cell": {"a": 4.078}, "sites": [["Rb", "1a", 0, 0, 0], ["Ni", "1b", 0.5, 0.5, 0.5], ["F", "3c", 0, 0.5, 0.5]], "relaxed_in": "r²SCAN+U (U = 2.4 eV on Ni)", "before_relaxation": {"source": "a calculated one from the Materials Cloud three-dimensional crystals database, as copied in the data set Massive Atomic Diversity", "space_group": "Pm-3m", "cell": {"a": 4.059}, "sites": [["Rb", "1a", 0, 0, 0], ["Ni", "1b", 0.5, 0.5, 0.5], ["F", "3c", 0, 0.5, 0.5]]}}, "values": {"formation_energy_eV_per_atom": -2.649, "energy_above_hull_meV_per_atom": 0, "band_gap_eV": 5.01, "gap_is_direct": false, "least_direct_gap_eV": 5.05, "density_g_per_cm3": 4.92, "volume_Å3_per_atom": 13.57, "magnetic_order": "antiferromagnetic", "kind_of_order_is_decided_in_this_method": true, "net_moment_μB_per_formula_unit": 0.0, "dimensions_of_bonding": 3, "is_polar": false, "nearest_neighbours_Å": {"Ni–F": 2.04, "Rb–F": 2.88}, "neighbours": {"Rb": "12 F at 2.88 Å [RbF₁₂ cuboctahedron]", "Ni": "6 F at 2.04 Å [NiF₆ octahedron]", "F": "2 Ni at 2.04 Å (180° apart) and 4 Rb at 2.88 Å"}, "shortest_distances_of_other_pairs_Å": {"Rb–Ni": 3.53}, "lowest_mixture_of_other_formulas": [{"formula": "Rb4Ni3F10", "space_group": "I4/mmm", "share_of_atoms": 0.85, "formation_energy_eV_per_atom": -2.687, "structure_is_from": "Alexandria"}, {"formula": "NiF2", "space_group": "P4_2/mnm", "share_of_atoms": 0.15, "formation_energy_eV_per_atom": -2.309, "structure_is_from": "the Materials Project"}], "energy_above_that_mixture_meV_per_atom": -18}, "measured": ["Measured on RbNiF3 (6H, P63/mmc): density 4.742 g/cm³ (single crystal, X-ray density, X-ray diffraction).", "Measured on RbNiF3 (6H, P63/mmc): density 4.74 g/cm³ (powder, X-ray density, X-ray diffraction).", "Measured on RbNiF3 (6H hexagonal perovskite, P63/mmc): saturation moment per atom 0.152 μB (4.2 K).", "Measured on RbNiF3 (6H, P63/mmc): saturation moment per atom 0.152 μB.", "Measured on RbNiF3 (P63/mmc): volume 14.10 Å³/atom (diffraction)."], "notes_on_the_results": {"notes": ["Through its 6 F, Ni shares corners with 6 Ni (Ni–F–Ni 180°). That count leaves out Rb.", "Another structure of this formula, a measured one (COD 1526766) in space group P6_3/mmc, lies 2 meV per atom above the crystal, which counts as a tie, and its volume is about 4% larger.", "The relaxed crystal is itself among the listed phases, one built by analogy with a form of RbMnF₃.", "Occupations of the d shells' natural orbitals, out of 1 for each spin, with U = 2.4 eV on Ni: Ni, majority 1.00 × 3, 0.99 × 2 and minority 1.00 × 3, 0.10 × 2."]}, "run_times": {"relaxation_and_ground_state": ["r²SCAN+U single point, 8 runs: from 2 s (5 atoms, 128 k-points, light settings) to 6 s (10 atoms, 7×7×7 k-mesh, spin-polarised) on 4 vCPUs, summing to 32 s.", "r²SCAN+U relaxation (5 atoms, 128 k-points, spin-polarised, 5 steps): 7 s on 4 vCPUs (AMD EPYC).", "r²SCAN+U single point with band energies, 3 runs (10 atoms, 7×7×7 k-mesh, spin-polarised): from 6 s (bands at 19 k-points) to 9 s (bands at 11 k-points) on 4 vCPUs, summing to 24 s.", "Together these used 4.2 vCPU-minutes."]}}